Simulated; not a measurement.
{"formula": "Ca5LaAu6", "space_group": "Cmmm", "property": "relaxed structure and formation energy", "method": {"name": "r²SCAN", "program": "dft", "known_error": "On alloys and other crystals with few anions or none in our tests, it missed measured formation enthalpies by 0.05 eV per atom and volumes by 1.5% on average. Its competing phases and elements may have used any of our builds. Put on one zero, their energies agreed within 0.13 meV per atom in nine of ten, but about one magnetic run in fifty ended in another state."}, "notes": ["A learned potential took the relaxation's first steps, and DFT finished it. No distortion of lower symmetry was looked for, except any that an order of spins or orbitals brings, so the crystal may be unstable against one.", "The values with spin–orbit coupling rest on a further run, with no atom moved. All the others leave it out.", "The hull is built from a list of measured and predicted phases of these elements, in the same method. Most of those were relaxed by a learned potential and then loosely by DFT, which in a few left the potential's cell as it was.", "In our tests the cohesive energies of 22 transition metals missed by 0.4 eV per atom on average, and a compound carries its elements' errors in proportion.", "The states at the Fermi level are averaged over about 0.1 eV.", "A label such as Ca1 counts that element's sites, in the structure's order.", "The formation energy is relative to fcc Ca, double hcp La and fcc Au.", "Our list of phases has no other structure of this formula, so none was compared."], "structure": {"cell": {"a": 5.159, "b": 15.437, "c": 7.245}, "sites": [["Ca", "2a", 0, 0, 0], ["Ca", "4i", 0, 0.3337, 0], ["Ca", "4j", 0, 0.3296, 0.5], ["La", "2d", 0, 0, 0.5], ["Au", "4l", 0, 0.5, 0.2511], ["Au", "8n", 0, 0.166, 0.2463]], "relaxed_in": "r²SCAN", "before_relaxation": {"source": "a calculated one from the Alexandria database", "space_group": "Cmmm", "cell": {"a": 5.185, "b": 15.506, "c": 7.357}, "sites": [["Ca", "2a", 0, 0, 0], ["Ca", "4i", 0, 0.3336, 0], ["Ca", "4j", 0, 0.3297, 0.5], ["La", "2d", 0, 0, 0.5], ["Au", "4l", 0, 0.5, 0.253], ["Au", "8n", 0, 0.1655, 0.2478]]}}, "values": {"formation_energy_eV_per_atom": -0.829, "energy_above_hull_meV_per_atom": 34, "cohesive_energy_eV_per_atom": 3.74, "band_gap_eV": 0.0, "states_at_fermi_level_per_eV_per_atom": 0.65, "unenhanced_sommerfeld_coefficient_mJ_per_K2_per_mol_of_atoms": 1.52, "density_g_per_cm3": 8.75, "volume_Å3_per_atom": 24.04, "magnetic_order": "none", "formation_energy_with_spin_orbit_eV_per_atom": -0.838, "band_gap_with_spin_orbit_eV": 0.0, "states_at_fermi_level_with_spin_orbit_per_eV_per_atom": 0.64, "dimensions_of_bonding": 3, "is_polar": false, "nearest_neighbours_Å": {"Ca–Au": 3.12, "La–Au": 3.15}, "neighbours": {"Ca1": "8 Au (4 at 3.12 and 4 at 3.16 Å), 2 La at 3.62 Å and 4 Ca at 3.64 Å", "Ca2": "8 Au (6 at 3.14 and 2 at 3.15 Å) and 6 Ca (2 at 3.62, 2 at 3.64 and 2 at 3.65 Å)", "Ca3": "8 Au (2 at 3.12, 4 at 3.17 and 2 at 3.19 Å), 4 Ca (2 at 3.56 and 2 at 3.62 Å) and 2 La at 3.68 Å", "La": "8 Au at 3.15 Å and 6 Ca (2 at 3.62 and 4 at 3.68 Å)", "Au1": "6 Ca (2 at 3.15, 2 at 3.16 and 2 at 3.19 Å), 2 La at 3.15 Å and 6 Au (1 at 3.61 and 5 at 3.64 Å)", "Au2": "7 Ca (2 at 3.12, 3 at 3.14 and 2 at 3.17 Å), 1 La at 3.15 Å and 6 Au at 3.57 to 3.68 Å"}, "lowest_mixture_of_other_formulas": [{"formula": "CaAu", "space_group": "P2_1/m", "share_of_atoms": 0.667, "formation_energy_eV_per_atom": -0.853, "structure_is_by_analogy": true}, {"formula": "CaLaAu2", "space_group": "P2_1/m", "share_of_atoms": 0.333, "formation_energy_eV_per_atom": -0.883, "structure_is_by_analogy": true}], "energy_above_that_mixture_meV_per_atom": 34}, "notes_on_the_results": {"notes": ["The relaxed crystal is itself among the listed phases, one from Alexandria.", "No lower state came from starting with parallel spins."]}, "run_times": {"relaxation_and_ground_state": ["The learned potential PET-MAD, first guess at the structure, which DFT may not use (12 atoms): 14 s on 4 vCPUs (AMD EPYC).", "r²SCAN single point, 2 runs (12 atoms): 19 s (144 k-points, light settings) and 26 s (48 k-points, spin-polarised) on 4 vCPUs (AMD EPYC).", "r²SCAN single point, 3 runs (12 atoms): from 9 s (144 k-points, spin-polarised, light settings) to 14 s (320 k-points) on 16 vCPUs (AMD EPYC), summing to 34 s.", "r²SCAN relaxation, 2 runs (12 atoms, 4 steps): 11 s (144 k-points) and 18 s (320 k-points) on 16 vCPUs (AMD EPYC).", "r²SCAN single point with band energies (12 atoms, 160 k-points, bands at 152 k-points): 18 s on 16 vCPUs (AMD EPYC).", "r²SCAN single point with density of states (12 atoms, 72 k-points, 576-point k-mesh for the density of states): 17 s on 16 vCPUs (AMD EPYC).", "r²SCAN+SOC single point with density of states (12 atoms, 72 k-points, 576-point k-mesh for the density of states): 46 s on 16 vCPUs (AMD EPYC).", "Together these used 42 vCPU-minutes."]}}